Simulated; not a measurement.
{"formula": "Na2SnO3", "space_group": "C2/c", "property": "surface energy and band edges", "of": {"face": "(1 3 -3)", "termination": "O, with Na2SnO at 0.20 Å beneath it as cut"}, "method": {"name": "r²SCAN on a slab, with HSE06 for the band edges that are marked so", "program": "dft", "known_error": "In our tests on ten faces, ionisation energies were on average 0.4 eV off in HSE06 and 0.8 in r²SCAN, and up to 1.1 and 1.7 too low (MgO), and seven faces' affinities 0.3 and 0.4 eV off on average, and up to 0.9 and 1.2; the surface energy is untested."}, "notes": ["The band edges are the crystal's own, and leave out the face's states in the gap.", "The cut breaks 12.7 Na–O (2.28 to 2.53 Å) and 6.4 Sn–O (2.10 to 2.11 Å) bonds per nm², for the two new faces together.", "The slab is bare and stoichiometric. A learned potential (PET-OMat) chose its cut and starting positions, from which r²SCAN relaxed it, with its middle held. A reconstruction may have been missed.", "The values leave out spin–orbit coupling.", "The remaining notes are on the crystal's structure and ground state.", "The gap in r²SCAN is typically 20 to 30% too narrow, by our tests."], "structure": {"cell": {"a": 5.53, "b": 9.587, "c": 11.031, "beta": 99.8}, "sites": [["Na", "4c", 0.25, 0.25, 0], ["Na", "4e", 0, 0.5853, 0.25], ["Na", "8f", 0.2369, 0.4212, 0.4998], ["Sn", "4e", 0, 0.2511, 0.25], ["Sn", "4e", 0, 0.9184, 0.25], ["O", "8f", 0.0954, 0.0847, 0.1438], ["O", "8f", 0.1472, 0.4009, 0.1431], ["O", "8f", 0.1488, 0.2304, 0.6444]], "relaxed_in": "r²SCAN", "starting_structure": "a calculated one from the Materials Cloud three-dimensional crystals database, as copied in the data set Massive Atomic Diversity", "slab": {"atoms": 192, "thickness_A": 18.3, "surface_cell": {"a": 9.58, "b": 13.5, "gamma": 103.5}}}, "values": {"surface_energy_J_per_m2": 0.81, "ionisation_energy_eV": 5.74, "electron_affinity_eV": 2.32, "ionisation_energy_hse06_eV": 6.43, "electron_affinity_hse06_eV": 2.04, "gap_at_face_eV": 2.85, "filled_surface_states_above_valence_top_eV": 0.39, "empty_surface_states_below_conduction_bottom_eV": 0.19, "tensile_surface_stress_averaged_over_directions_N_per_m": 1.4, "outer_atoms_move_out_from_slab_middle_A": {"O": 0.02}}, "ground_state": {"method": "r²SCAN", "program": "dft", "energy_above_hull_meV_per_atom": 0, "magnetic_order": "none"}, "run_times": {"this_property": ["The learned potential PET-OMat, first guess at the structure, which DFT may not use (24 atoms): 10 s on 4 vCPUs (Intel Xeon).", "The learned potential PET-OMat, screening and relaxations of candidate slabs, 4 runs: from 95 s (at most 128 atoms, 1 face) to 4.7 min (at most 128 atoms, 16 faces) on 16 vCPUs, summing to 12 min.", "r²SCAN relaxation in a fixed cell, 6 runs (cell with vacuum): from 11 s (48 atoms, 6 k-points, 5 steps) to 2.6 min (192 atoms, 4 k-points, 4 steps) on 16 vCPUs, summing to 6.2 min.", "r²SCAN single point, 12 runs: from 6 s (48 atoms, 6 k-points, cell with vacuum) to 2.5 min (192 atoms, 6 k-points, cell with vacuum) on 16 vCPUs, summing to 8.5 min.", "r²SCAN single point with band energies, 3 runs (cell with vacuum): from 98 s (96 atoms, 12 k-points, bands at 22 k-points) to 3.1 min (192 atoms, 6 k-points, bands at 12 k-points) on 16 vCPUs, summing to 6.7 min.", "r²SCAN single point with band energies, 2 runs (24 atoms, bands at 1 k-point): 11 s (24 k-points) and 23 s (30 k-points) on 4 vCPUs (Intel Xeon).", "HSE06 single point with band energies (24 atoms, 24 k-points, bands at 3 k-points): 35 s on 16 vCPUs (Intel Xeon).", "HSE06 single point, 3 runs (cell with vacuum): from 2.1 min (48 atoms, 6 k-points) to 3.9 min (120 atoms, 2 k-points) on 16 vCPUs (Intel Xeon), summing to 9.7 min.", "Together these used 12 vCPU-hours.", "These runs were for 3 cuts of its faces together."]}}